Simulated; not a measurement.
{"series": "on α-cristobalite SiO₂(101) with 4.9 single silanols per nm²: first AsL₃ binds at O–H and loses L as HL; and in this step H₂O replaces the grafted group's L with OH, releasing HL", "what_changes": "the ligand L", "about": "These values are gathered from the members' own records, and the series may have further members that aren't given here. A pair of members is compared in the methods that have both. The methods disagree on it if two put it in opposite orders, each by more than any stated margin, and it's otherwise too close to tell if one is within that margin. Signs are counted likewise. A percentage is null where the mean size is within the margin. Agreement between methods doesn't show that they're right.", "quantities": [{"quantity": "the barrier from the lowest earlier minimum on the surface to the saddle, in eV", "methods_and_checks": ["Plane-wave PAW DFT on slabs in VASP 6.6.1, with no zero-point terms. A learned potential proposed the structures, r²SCAN+rVV10 converged them, and any other method is a single point on those. This sort of step missed our check against measurements. Against 4 measured apparent activation energies, of silanes with silica's OH and of water with Al–CH₃, with zero-point terms added, r²SCAN+rVV10 was off by 0.27 eV on average (31% of their mean size), and too low in 2. On the same structures the error was 0.26 eV (30%) in HSE06-D3(BJ), 0.28 eV (33%) in rev-vdW-DF2, 0.48 eV (56%) in RPBE. Of 5 differences over 0.3 eV between those cases, r²SCAN+rVV10 had the right sign in 3, and was off by 0.45 eV (55%) on average. One reference was measured in supercritical CO₂, and one is our slope through two measured rates. No barrier of a metal precursor, or on a nitride, was checked. As a rough test of energies, one molecule's ligand exchanges in r²SCAN+rVV10 released this share of a whole cycle's measured heat, which includes the film's condensation: 72% for Al₂O₃. These checks, and any counts of repeated searches, are from calculations in our DFT code, another code. On our DFT code's structures for 81 cases, VASP's barriers and energies differed from that code's by a mean 0.016 eV in r²SCAN+rVV10 (1.4% of their mean size), by 0.009 eV or less in HSE06-D3(BJ) and RPBE (under 1%), and by 0.031 eV in rev-vdW-DF2 (3%). In the 38 quickest of 64 cases that were repeated whole, r²SCAN+rVV10's values differed by a median 0.013 eV (1%). But three of those searches ended with another path or site, and had values up to fourfold, or 1.5 eV, apart. RPBE has no dispersion term, so can put a state that dispersion binds, as it does a large adsorbed molecule, far too high. The methods' agreement is therefore also counted without it. A value “on a cluster” is a hybrid's on the slab, corrected to the named method on a cluster that is cut from it, and so isn't independent of that hybrid's."], "members": [{"member": "Cl", "note": "Its own record lists a doubt.", "r²SCAN+rVV10": 0.95, "CCSD(T) on a cluster": 1.15, "HSE06-D3(BJ)": 1.01, "rev-vdW-DF2": 0.97, "RPBE": 1.06, "ωB97M-V on a cluster": 1.03}, {"member": "NMe₂", "note": "Its own record lists a doubt.", "r²SCAN+rVV10": 1.0, "CCSD(T) on a cluster": 1.29, "HSE06-D3(BJ)": 1.2, "rev-vdW-DF2": 0.96, "RPBE": 1.3, "ωB97M-V on a cluster": 1.18}], "agreement": {"margin": 0.03, "all methods but CCSD(T) on a cluster and RPBE and ωB97M-V on a cluster": {"on_each_member's_sign": {"agree": 2, "disagree": 0}, "on_each_pair's_order": {"agree": 0, "disagree": 0, "too_close_to_tell": 1}}, "all methods": {"on_each_member's_sign": {"agree": 2, "disagree": 0}, "on_each_pair's_order": {"agree": 0, "disagree": 0, "too_close_to_tell": 1}}, "HSE06-D3(BJ) against r²SCAN+rVV10": {"on_each_member's_sign": {"agree": 2, "disagree": 0}, "on_each_pair's_order": {"agree": 1, "disagree": 0}, "mean_difference": 0.13, "mean_absolute_difference_as_percent_of_the_mean_size": 13.3, "mean_absolute_difference_in_changes_between_members_as_percent_of_their_mean_size": 280.0}, "rev-vdW-DF2 against r²SCAN+rVV10": {"on_each_member's_sign": {"agree": 2, "disagree": 0}, "on_each_pair's_order": {"agree": 0, "disagree": 0, "too_close_to_tell": 1}, "mean_difference": -0.01, "mean_absolute_difference_as_percent_of_the_mean_size": 3.1, "mean_absolute_difference_in_changes_between_members_as_percent_of_their_mean_size": 120.0}, "CCSD(T) on a cluster against r²SCAN+rVV10": {"on_each_member's_sign": {"agree": 2, "disagree": 0}, "on_each_pair's_order": {"agree": 1, "disagree": 0}, "mean_difference": 0.245, "mean_absolute_difference_as_percent_of_the_mean_size": 25.1, "mean_absolute_difference_in_changes_between_members_as_percent_of_their_mean_size": 180.0}, "RPBE against r²SCAN+rVV10": {"on_each_member's_sign": {"agree": 2, "disagree": 0}, "on_each_pair's_order": {"agree": 1, "disagree": 0}, "mean_difference": 0.205, "mean_absolute_difference_as_percent_of_the_mean_size": 21.0, "mean_absolute_difference_in_changes_between_members_as_percent_of_their_mean_size": 380.0}, "ωB97M-V on a cluster against r²SCAN+rVV10": {"on_each_member's_sign": {"agree": 2, "disagree": 0}, "on_each_pair's_order": {"agree": 1, "disagree": 0}, "mean_difference": 0.13, "mean_absolute_difference_as_percent_of_the_mean_size": 13.3, "mean_absolute_difference_in_changes_between_members_as_percent_of_their_mean_size": 200.0}}}, {"quantity": "the largest rise on the whole way from the reactants to the products, any desorption included, in eV", "methods_and_checks": ["Plane-wave PAW DFT on slabs in VASP 6.6.1, with no zero-point terms. A learned potential proposed the structures, r²SCAN+rVV10 converged them, and any other method is a single point on those. This sort of step missed our check against measurements. Against 4 measured apparent activation energies, of silanes with silica's OH and of water with Al–CH₃, with zero-point terms added, r²SCAN+rVV10 was off by 0.27 eV on average (31% of their mean size), and too low in 2. On the same structures the error was 0.26 eV (30%) in HSE06-D3(BJ), 0.28 eV (33%) in rev-vdW-DF2, 0.48 eV (56%) in RPBE. Of 5 differences over 0.3 eV between those cases, r²SCAN+rVV10 had the right sign in 3, and was off by 0.45 eV (55%) on average. One reference was measured in supercritical CO₂, and one is our slope through two measured rates. No barrier of a metal precursor, or on a nitride, was checked. As a rough test of energies, one molecule's ligand exchanges in r²SCAN+rVV10 released this share of a whole cycle's measured heat, which includes the film's condensation: 72% for Al₂O₃. These checks, and any counts of repeated searches, are from calculations in our DFT code, another code. On our DFT code's structures for 81 cases, VASP's barriers and energies differed from that code's by a mean 0.016 eV in r²SCAN+rVV10 (1.4% of their mean size), by 0.009 eV or less in HSE06-D3(BJ) and RPBE (under 1%), and by 0.031 eV in rev-vdW-DF2 (3%). In the 38 quickest of 64 cases that were repeated whole, r²SCAN+rVV10's values differed by a median 0.013 eV (1%). But three of those searches ended with another path or site, and had values up to fourfold, or 1.5 eV, apart. RPBE has no dispersion term, so can put a state that dispersion binds, as it does a large adsorbed molecule, far too high. The methods' agreement is therefore also counted without it. A value “on a cluster” is a hybrid's on the slab, corrected to the named method on a cluster that is cut from it, and so isn't independent of that hybrid's."], "members": [{"member": "Cl", "note": "Its own record lists a doubt.", "r²SCAN+rVV10": 1.06, "CCSD(T) on a cluster": 1.15, "HSE06-D3(BJ)": 1.08, "rev-vdW-DF2": 1.03, "RPBE": 1.06, "ωB97M-V on a cluster": 1.03}, {"member": "NMe₂", "note": "Its own record lists a doubt.", "r²SCAN+rVV10": 1.0, "CCSD(T) on a cluster": 1.29, "HSE06-D3(BJ)": 1.2, "rev-vdW-DF2": 0.96, "RPBE": 1.3, "ωB97M-V on a cluster": 1.18}], "agreement": {"margin": 0.03, "all methods but CCSD(T) on a cluster and RPBE and ωB97M-V on a cluster": {"on_each_member's_sign": {"agree": 2, "disagree": 0}, "on_each_pair's_order": {"agree": 0, "disagree": 1}}, "all methods": {"on_each_member's_sign": {"agree": 2, "disagree": 0}, "on_each_pair's_order": {"agree": 0, "disagree": 1}}, "HSE06-D3(BJ) against r²SCAN+rVV10": {"on_each_member's_sign": {"agree": 2, "disagree": 0}, "on_each_pair's_order": {"agree": 0, "disagree": 1}, "mean_difference": 0.11, "mean_absolute_difference_as_percent_of_the_mean_size": 10.7, "mean_absolute_difference_in_changes_between_members_as_percent_of_their_mean_size": 300.0}, "rev-vdW-DF2 against r²SCAN+rVV10": {"on_each_member's_sign": {"agree": 2, "disagree": 0}, "on_each_pair's_order": {"agree": 1, "disagree": 0}, "mean_difference": -0.035, "mean_absolute_difference_as_percent_of_the_mean_size": 3.4, "mean_absolute_difference_in_changes_between_members_as_percent_of_their_mean_size": 16.7}, "CCSD(T) on a cluster against r²SCAN+rVV10": {"on_each_member's_sign": {"agree": 2, "disagree": 0}, "on_each_pair's_order": {"agree": 0, "disagree": 1}, "mean_difference": 0.19, "mean_absolute_difference_as_percent_of_the_mean_size": 18.4, "mean_absolute_difference_in_changes_between_members_as_percent_of_their_mean_size": 333.3}, "RPBE against r²SCAN+rVV10": {"on_each_member's_sign": {"agree": 2, "disagree": 0}, "on_each_pair's_order": {"agree": 0, "disagree": 1}, "mean_difference": 0.15, "mean_absolute_difference_as_percent_of_the_mean_size": 14.6, "mean_absolute_difference_in_changes_between_members_as_percent_of_their_mean_size": 500.0}, "ωB97M-V on a cluster against r²SCAN+rVV10": {"on_each_member's_sign": {"agree": 2, "disagree": 0}, "on_each_pair's_order": {"agree": 0, "disagree": 1}, "mean_difference": 0.075, "mean_absolute_difference_as_percent_of_the_mean_size": 10.2, "mean_absolute_difference_in_changes_between_members_as_percent_of_their_mean_size": 350.0}}}, {"quantity": "the saddle's energy from the gas, in eV", "methods_and_checks": ["Plane-wave PAW DFT on slabs in VASP 6.6.1, with no zero-point terms. A learned potential proposed the structures, r²SCAN+rVV10 converged them, and any other method is a single point on those. This sort of step missed our check against measurements. Against 4 measured apparent activation energies, of silanes with silica's OH and of water with Al–CH₃, with zero-point terms added, r²SCAN+rVV10 was off by 0.27 eV on average (31% of their mean size), and too low in 2. On the same structures the error was 0.26 eV (30%) in HSE06-D3(BJ), 0.28 eV (33%) in rev-vdW-DF2, 0.48 eV (56%) in RPBE. Of 5 differences over 0.3 eV between those cases, r²SCAN+rVV10 had the right sign in 3, and was off by 0.45 eV (55%) on average. One reference was measured in supercritical CO₂, and one is our slope through two measured rates. No barrier of a metal precursor, or on a nitride, was checked. As a rough test of energies, one molecule's ligand exchanges in r²SCAN+rVV10 released this share of a whole cycle's measured heat, which includes the film's condensation: 72% for Al₂O₃. These checks, and any counts of repeated searches, are from calculations in our DFT code, another code. On our DFT code's structures for 81 cases, VASP's barriers and energies differed from that code's by a mean 0.016 eV in r²SCAN+rVV10 (1.4% of their mean size), by 0.009 eV or less in HSE06-D3(BJ) and RPBE (under 1%), and by 0.031 eV in rev-vdW-DF2 (3%). In the 38 quickest of 64 cases that were repeated whole, r²SCAN+rVV10's values differed by a median 0.013 eV (1%). But three of those searches ended with another path or site, and had values up to fourfold, or 1.5 eV, apart. RPBE has no dispersion term, so can put a state that dispersion binds, as it does a large adsorbed molecule, far too high. The methods' agreement is therefore also counted without it. A value “on a cluster” is a hybrid's on the slab, corrected to the named method on a cluster that is cut from it, and so isn't independent of that hybrid's."], "members": [{"member": "Cl", "note": "Its own record lists a doubt.", "r²SCAN+rVV10": 0.16, "CCSD(T) on a cluster": 0.39, "HSE06-D3(BJ)": 0.24, "rev-vdW-DF2": 0.22, "RPBE": 0.65, "ωB97M-V on a cluster": 0.26}, {"member": "NMe₂", "note": "Its own record lists a doubt.", "r²SCAN+rVV10": 0.2, "CCSD(T) on a cluster": 0.55, "HSE06-D3(BJ)": 0.44, "rev-vdW-DF2": 0.23, "RPBE": 0.95, "ωB97M-V on a cluster": 0.45}], "agreement": {"margin": 0.03, "all methods but CCSD(T) on a cluster and RPBE and ωB97M-V on a cluster": {"on_each_member's_sign": {"agree": 2, "disagree": 0}, "on_each_pair's_order": {"agree": 0, "disagree": 0, "too_close_to_tell": 1}}, "all methods": {"on_each_member's_sign": {"agree": 2, "disagree": 0}, "on_each_pair's_order": {"agree": 0, "disagree": 0, "too_close_to_tell": 1}}, "HSE06-D3(BJ) against r²SCAN+rVV10": {"on_each_member's_sign": {"agree": 2, "disagree": 0}, "on_each_pair's_order": {"agree": 1, "disagree": 0}, "mean_difference": 0.16, "mean_absolute_difference_as_percent_of_the_mean_size": 88.9, "mean_absolute_difference_in_changes_between_members_as_percent_of_their_mean_size": 400.0}, "rev-vdW-DF2 against r²SCAN+rVV10": {"on_each_member's_sign": {"agree": 2, "disagree": 0}, "on_each_pair's_order": {"agree": 0, "disagree": 0, "too_close_to_tell": 1}, "mean_difference": 0.045, "mean_absolute_difference_as_percent_of_the_mean_size": 25.0, "mean_absolute_difference_in_changes_between_members_as_percent_of_their_mean_size": 75.0}, "CCSD(T) on a cluster against r²SCAN+rVV10": {"on_each_member's_sign": {"agree": 2, "disagree": 0}, "on_each_pair's_order": {"agree": 1, "disagree": 0}, "mean_difference": 0.29, "mean_absolute_difference_as_percent_of_the_mean_size": 161.1, "mean_absolute_difference_in_changes_between_members_as_percent_of_their_mean_size": 300.0}, "RPBE against r²SCAN+rVV10": {"on_each_member's_sign": {"agree": 2, "disagree": 0}, "on_each_pair's_order": {"agree": 1, "disagree": 0}, "mean_difference": 0.62, "mean_absolute_difference_as_percent_of_the_mean_size": 344.4, "mean_absolute_difference_in_changes_between_members_as_percent_of_their_mean_size": 650.0}, "ωB97M-V on a cluster against r²SCAN+rVV10": {"on_each_member's_sign": {"agree": 2, "disagree": 0}, "on_each_pair's_order": {"agree": 1, "disagree": 0}, "mean_difference": 0.175, "mean_absolute_difference_as_percent_of_the_mean_size": 97.2, "mean_absolute_difference_in_changes_between_members_as_percent_of_their_mean_size": 375.0}}}, {"quantity": "the adsorption energy, in eV", "methods_and_checks": ["Plane-wave PAW DFT on slabs in VASP 6.6.1, with no zero-point terms. A learned potential proposed the structures, r²SCAN+rVV10 converged them, and any other method is a single point on those. This sort of step missed our check against measurements. Against 4 measured apparent activation energies, of silanes with silica's OH and of water with Al–CH₃, with zero-point terms added, r²SCAN+rVV10 was off by 0.27 eV on average (31% of their mean size), and too low in 2. On the same structures the error was 0.26 eV (30%) in HSE06-D3(BJ), 0.28 eV (33%) in rev-vdW-DF2, 0.48 eV (56%) in RPBE. Of 5 differences over 0.3 eV between those cases, r²SCAN+rVV10 had the right sign in 3, and was off by 0.45 eV (55%) on average. One reference was measured in supercritical CO₂, and one is our slope through two measured rates. No barrier of a metal precursor, or on a nitride, was checked. As a rough test of energies, one molecule's ligand exchanges in r²SCAN+rVV10 released this share of a whole cycle's measured heat, which includes the film's condensation: 72% for Al₂O₃. These checks, and any counts of repeated searches, are from calculations in our DFT code, another code. On our DFT code's structures for 81 cases, VASP's barriers and energies differed from that code's by a mean 0.016 eV in r²SCAN+rVV10 (1.4% of their mean size), by 0.009 eV or less in HSE06-D3(BJ) and RPBE (under 1%), and by 0.031 eV in rev-vdW-DF2 (3%). In the 38 quickest of 64 cases that were repeated whole, r²SCAN+rVV10's values differed by a median 0.013 eV (1%). But three of those searches ended with another path or site, and had values up to fourfold, or 1.5 eV, apart. RPBE has no dispersion term, so can put a state that dispersion binds, as it does a large adsorbed molecule, far too high. The methods' agreement is therefore also counted without it. A value “on a cluster” is a hybrid's on the slab, corrected to the named method on a cluster that is cut from it, and so isn't independent of that hybrid's."], "members": [{"member": "Cl", "note": "Its own record lists a doubt.", "r²SCAN+rVV10": -0.79, "CCSD(T) on a cluster": -0.76, "HSE06-D3(BJ)": -0.77, "rev-vdW-DF2": -0.74, "RPBE": -0.41, "ωB97M-V on a cluster": -0.77}, {"member": "NMe₂", "note": "Its own record lists a doubt.", "r²SCAN+rVV10": -0.8, "CCSD(T) on a cluster": -0.73, "HSE06-D3(BJ)": -0.76, "rev-vdW-DF2": -0.74, "RPBE": -0.35, "ωB97M-V on a cluster": -0.73}], "agreement": {"margin": 0.03, "all methods but CCSD(T) on a cluster and RPBE and ωB97M-V on a cluster": {"on_each_member's_sign": {"agree": 2, "disagree": 0}, "on_each_pair's_order": {"agree": 0, "disagree": 0, "too_close_to_tell": 1}}, "all methods": {"on_each_member's_sign": {"agree": 2, "disagree": 0}, "on_each_pair's_order": {"agree": 0, "disagree": 0, "too_close_to_tell": 1}}, "HSE06-D3(BJ) against r²SCAN+rVV10": {"on_each_member's_sign": {"agree": 2, "disagree": 0}, "on_each_pair's_order": {"agree": 0, "disagree": 0, "too_close_to_tell": 1}, "mean_difference": 0.03, "mean_absolute_difference_as_percent_of_the_mean_size": 3.8, "mean_absolute_difference_in_changes_between_members_as_percent_of_their_mean_size": null}, "rev-vdW-DF2 against r²SCAN+rVV10": {"on_each_member's_sign": {"agree": 2, "disagree": 0}, "on_each_pair's_order": {"agree": 0, "disagree": 0, "too_close_to_tell": 1}, "mean_difference": 0.055, "mean_absolute_difference_as_percent_of_the_mean_size": 6.9, "mean_absolute_difference_in_changes_between_members_as_percent_of_their_mean_size": null}, "CCSD(T) on a cluster against r²SCAN+rVV10": {"on_each_member's_sign": {"agree": 2, "disagree": 0}, "on_each_pair's_order": {"agree": 0, "disagree": 0, "too_close_to_tell": 1}, "mean_difference": 0.05, "mean_absolute_difference_as_percent_of_the_mean_size": 6.3, "mean_absolute_difference_in_changes_between_members_as_percent_of_their_mean_size": null}, "RPBE against r²SCAN+rVV10": {"on_each_member's_sign": {"agree": 2, "disagree": 0}, "on_each_pair's_order": {"agree": 0, "disagree": 0, "too_close_to_tell": 1}, "mean_difference": 0.415, "mean_absolute_difference_as_percent_of_the_mean_size": 52.2, "mean_absolute_difference_in_changes_between_members_as_percent_of_their_mean_size": null}, "ωB97M-V on a cluster against r²SCAN+rVV10": {"on_each_member's_sign": {"agree": 2, "disagree": 0}, "on_each_pair's_order": {"agree": 0, "disagree": 0, "too_close_to_tell": 1}, "mean_difference": 0.045, "mean_absolute_difference_as_percent_of_the_mean_size": 5.7, "mean_absolute_difference_in_changes_between_members_as_percent_of_their_mean_size": null}}}, {"quantity": "the reaction energy, in eV", "methods_and_checks": ["Plane-wave PAW DFT on slabs in VASP 6.6.1, with no zero-point terms. A learned potential proposed the structures, r²SCAN+rVV10 converged them, and any other method is a single point on those. This sort of step missed our check against measurements. Against 4 measured apparent activation energies, of silanes with silica's OH and of water with Al–CH₃, with zero-point terms added, r²SCAN+rVV10 was off by 0.27 eV on average (31% of their mean size), and too low in 2. On the same structures the error was 0.26 eV (30%) in HSE06-D3(BJ), 0.28 eV (33%) in rev-vdW-DF2, 0.48 eV (56%) in RPBE. Of 5 differences over 0.3 eV between those cases, r²SCAN+rVV10 had the right sign in 3, and was off by 0.45 eV (55%) on average. One reference was measured in supercritical CO₂, and one is our slope through two measured rates. No barrier of a metal precursor, or on a nitride, was checked. As a rough test of energies, one molecule's ligand exchanges in r²SCAN+rVV10 released this share of a whole cycle's measured heat, which includes the film's condensation: 72% for Al₂O₃. These checks, and any counts of repeated searches, are from calculations in our DFT code, another code. On our DFT code's structures for 81 cases, VASP's barriers and energies differed from that code's by a mean 0.016 eV in r²SCAN+rVV10 (1.4% of their mean size), by 0.009 eV or less in HSE06-D3(BJ) and RPBE (under 1%), and by 0.031 eV in rev-vdW-DF2 (3%). In the 38 quickest of 64 cases that were repeated whole, r²SCAN+rVV10's values differed by a median 0.013 eV (1%). But three of those searches ended with another path or site, and had values up to fourfold, or 1.5 eV, apart. RPBE has no dispersion term, so can put a state that dispersion binds, as it does a large adsorbed molecule, far too high. The methods' agreement is therefore also counted without it. A value “on a cluster” is a hybrid's on the slab, corrected to the named method on a cluster that is cut from it, and so isn't independent of that hybrid's."], "members": [{"member": "Cl", "note": "Its own record lists a doubt.", "r²SCAN+rVV10": 0.01, "HSE06-D3(BJ)": 0.04, "rev-vdW-DF2": 0.07, "RPBE": 0.11}, {"member": "NMe₂", "note": "Its own record lists a doubt.", "r²SCAN+rVV10": -0.27, "HSE06-D3(BJ)": -0.18, "rev-vdW-DF2": -0.2, "RPBE": -0.45}], "agreement": {"margin": 0.03, "all methods but RPBE": {"on_each_member's_sign": {"agree": 1, "disagree": 0, "too_close_to_tell": 1}, "on_each_pair's_order": {"agree": 1, "disagree": 0}}, "all methods": {"on_each_member's_sign": {"agree": 1, "disagree": 0, "too_close_to_tell": 1}, "on_each_pair's_order": {"agree": 1, "disagree": 0}}, "HSE06-D3(BJ) against r²SCAN+rVV10": {"on_each_member's_sign": {"agree": 1, "disagree": 0, "too_close_to_tell": 1}, "on_each_pair's_order": {"agree": 1, "disagree": 0}, "mean_difference": 0.06, "mean_absolute_difference_as_percent_of_the_mean_size": 42.9, "mean_absolute_difference_in_changes_between_members_as_percent_of_their_mean_size": 21.4}, "rev-vdW-DF2 against r²SCAN+rVV10": {"on_each_member's_sign": {"agree": 1, "disagree": 0, "too_close_to_tell": 1}, "on_each_pair's_order": {"agree": 1, "disagree": 0}, "mean_difference": 0.065, "mean_absolute_difference_as_percent_of_the_mean_size": 46.4, "mean_absolute_difference_in_changes_between_members_as_percent_of_their_mean_size": 3.6}, "RPBE against r²SCAN+rVV10": {"on_each_member's_sign": {"agree": 1, "disagree": 0, "too_close_to_tell": 1}, "on_each_pair's_order": {"agree": 1, "disagree": 0}, "mean_difference": -0.04, "mean_absolute_difference_as_percent_of_the_mean_size": 100.0, "mean_absolute_difference_in_changes_between_members_as_percent_of_their_mean_size": 100.0}}}]}